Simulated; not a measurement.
{"conductor": "Rh (fcc)", "space_group": "Fm-3m (225)", "shape": "a free-standing (111) film", "atoms_in_the_bare_cut's_repeat": "Rh4", "nominal_thickness_nm_at_r²SCAN's_lattice": 0.88, "series": ["The (111) films of Rh (fcc)"], "about": "The ballistic conductance counts the channels that are open along the current, with the atoms at rest. It's the most that this perfect periodic structure could pass, with ideal contacts, and isn't a resistivity: a real line conducts far less once it's longer than a mean free path, and roughness can scatter its surface's states most.", "method": "Plane-wave PAW DFT in VASP, in r²SCAN, PBEsol, RPBE and PBEsol+SOC, at 450 eV, with the datasets Rh_pv, about 15 Å of vacuum and no dipole correction. The structure is r²SCAN's, and in PBEsol and RPBE it's scaled evenly to that method's own bulk volume, without being relaxed again. PBEsol+SOC adds spin–orbit coupling to PBEsol's converged potential, without further self-consistency. The self-consistent run, which gives the work function, has a Gaussian smearing of 0.06 eV, and k-points that span 60 Å or more. In its fixed potential we took the bands and their slopes at 1194 k-points in r²SCAN, on a mesh that is 3 times as fine near the Fermi level. Our own script then continued each level linearly across its cell of that mesh, found the chemical potential at 300 K, and averaged the number of open channels over the electrons' energies. The bulk's values are calculated likewise, along the same direction. The nominal thickness is that of a layer that holds the conductor's atoms at the bulk's mean volume for an atom. The excess energy is at 0 K, over as much of the bulk crystal as its atoms make. 1 fΩ m² is 10⁻¹⁵ Ω m², and one quantum is 77.5 µS.", "structure_found_by": "It's a flat cut through the crystal. It keeps r²SCAN's bulk lattice along its plane, in the shortest repeat. PBEsol relaxed all its atoms, both as cut and from a shaken start with no symmetry. The shaken one ended no lower, to within 4 meV, so r²SCAN then relaxed the other. Longer repeats and other packings weren't searched, so it needn't be the lowest form, and a real film might reconstruct or break up. r²SCAN's relaxation has 0.1 eV of smearing, and k-points that span 40 Å or more. With those it also tried a start with parallel moments and one with mixed signs. The cell is 0.005 eV lower with moments, so it was relaxed again with them, and the other methods start from those. Each method's final run also started from larger moments, whose state is taken, with no further relaxation, if it's over 3 meV lower. Another magnetic order may be lower still.", "tests": "Our sums gave free electrons' exact conductance within 1% in one, two and three dimensions, but they can miscount at a node or a small gap, usually upwards, unless the mesh there is very fine. Several metals' bulk conductances are within about 1% of those that a second code, our DFT code, gave by another method, and CoSi's and CuAl2's within 3%. A finer mesh moved most tested bulks' by at most about 1%. In seven films, of Cu, Ru, Mo, NiAl, MoP, CoSi and NbAs, a cutoff of 600 eV, 5 Å more vacuum, denser k-points or a finer mesh for the bands moved r²SCAN's conductance by at most 1.1%, its excess energy by 0.4% and its work function by 0.03 eV (0.7%). ", "lab_check": "The conductance hasn't been checked against measurements. The work functions missed our check, on 24 clean faces of ten elements, in films of 1.5 nm or more, against Derry, Kern and Worth's recommended values (as arXiv:1902.07811 quotes them). On average r²SCAN's were 0.28 eV (5.9%) off, PBEsol's 0.20 eV (4.2%) and RPBE's 0.41 eV (8.7%), mostly too low, where our mark was 5%. Their changes between faces were 38 to 43% off, against a mark of 35%, though about 89% had the right sign.", "doubts": ["Some of these results are doubtful; see the notes after them."], "results": {"r²SCAN": {"ballistic_conductance_along": {"[10-1]": {"in_quanta_of_2e2_over_h_per_nm_of_width": 21.4, "per_area_of_the_cross_section_per_fOhm_m2": 1.89, "the_bulk's_per_fOhm_m2": 2.31, "over_the_bulk's": 0.815, "quanta_with_the_chemical_potential_shifted_by_eV": {"-0.2": 23.6, "-0.1": 22.9, "+0.1": 20.9, "+0.2": 20.7}, "conductivity_over_the_bulk's_if_all_states_had_one_lifetime": 0.675}, "[1-21]": {"in_quanta_of_2e2_over_h_per_nm_of_width": 20.5, "per_area_of_the_cross_section_per_fOhm_m2": 1.81, "the_bulk's_per_fOhm_m2": 2.31, "over_the_bulk's": 0.783, "quanta_with_the_chemical_potential_shifted_by_eV": {"-0.2": 22.9, "-0.1": 22.1, "+0.1": 20.0, "+0.2": 20.0}, "conductivity_over_the_bulk's_if_all_states_had_one_lifetime": 0.675}}, "density_of_states_at_the_chemical_potential_per_eV_and_atom_of_the_conductor": 1.44, "the_bulk's_density_of_states": 1.23, "work_function_eV": 5.12, "excess_energy_eV_per_atom": 0.438, "excess_energy_per_nominal_surface_J_m2": 2.24, "moments_in_the_atoms'_spheres_muB": "none"}, "PBEsol": {"lengths_scaled_by": 0.9935, "ballistic_conductance_along": {"[10-1]": {"in_quanta_of_2e2_over_h_per_nm_of_width": 21.5, "per_area_of_the_cross_section_per_fOhm_m2": 1.9, "the_bulk's_per_fOhm_m2": 2.33, "over_the_bulk's": 0.819, "quanta_with_the_chemical_potential_shifted_by_eV": {"-0.2": 23.2, "-0.1": 22.3, "+0.1": 21.1, "+0.2": 21.1}, "conductivity_over_the_bulk's_if_all_states_had_one_lifetime": 0.676}, "[1-21]": {"in_quanta_of_2e2_over_h_per_nm_of_width": 20.7, "per_area_of_the_cross_section_per_fOhm_m2": 1.84, "the_bulk's_per_fOhm_m2": 2.32, "over_the_bulk's": 0.792, "quanta_with_the_chemical_potential_shifted_by_eV": {"-0.2": 22.4, "-0.1": 21.6, "+0.1": 20.3, "+0.2": 20.5}, "conductivity_over_the_bulk's_if_all_states_had_one_lifetime": 0.676}}, "density_of_states_at_the_chemical_potential_per_eV_and_atom_of_the_conductor": 1.58, "the_bulk's_density_of_states": 1.24, "work_function_eV": 5.27, "excess_energy_eV_per_atom": 0.469, "excess_energy_per_nominal_surface_J_m2": 2.43, "moments_in_the_atoms'_spheres_muB": "none"}, "RPBE": {"lengths_scaled_by": 1.0128, "ballistic_conductance_along": {"[10-1]": {"in_quanta_of_2e2_over_h_per_nm_of_width": 21.0, "per_area_of_the_cross_section_per_fOhm_m2": 1.83, "the_bulk's_per_fOhm_m2": 2.26, "over_the_bulk's": 0.81, "quanta_with_the_chemical_potential_shifted_by_eV": {"-0.2": 23.1, "-0.1": 22.3, "+0.1": 20.6, "+0.2": 20.5}, "conductivity_over_the_bulk's_if_all_states_had_one_lifetime": 0.674}, "[1-21]": {"in_quanta_of_2e2_over_h_per_nm_of_width": 20.3, "per_area_of_the_cross_section_per_fOhm_m2": 1.77, "the_bulk's_per_fOhm_m2": 2.26, "over_the_bulk's": 0.782, "quanta_with_the_chemical_potential_shifted_by_eV": {"-0.2": 22.3, "-0.1": 21.6, "+0.1": 19.9, "+0.2": 19.9}, "conductivity_over_the_bulk's_if_all_states_had_one_lifetime": 0.674}}, "density_of_states_at_the_chemical_potential_per_eV_and_atom_of_the_conductor": 1.67, "the_bulk's_density_of_states": 1.38, "work_function_eV": 4.94, "excess_energy_eV_per_atom": 0.361, "excess_energy_per_nominal_surface_J_m2": 1.8, "moments_in_the_atoms'_spheres_muB": "none"}, "PBEsol+SOC": {"lengths_scaled_by": 0.9935, "ballistic_conductance_along": {"[10-1]": {"in_quanta_of_2e2_over_h_per_nm_of_width": 21.1, "per_area_of_the_cross_section_per_fOhm_m2": 1.87, "the_bulk's_per_fOhm_m2": 2.28, "over_the_bulk's": 0.819, "quanta_with_the_chemical_potential_shifted_by_eV": {"-0.2": 22.8, "-0.1": 21.8, "+0.1": 20.6, "+0.2": 20.4}, "conductivity_over_the_bulk's_if_all_states_had_one_lifetime": 0.637}, "[1-21]": {"in_quanta_of_2e2_over_h_per_nm_of_width": 20.3, "per_area_of_the_cross_section_per_fOhm_m2": 1.8, "the_bulk's_per_fOhm_m2": 2.28, "over_the_bulk's": 0.791, "quanta_with_the_chemical_potential_shifted_by_eV": {"-0.2": 22.0, "-0.1": 21.1, "+0.1": 19.9, "+0.2": 19.8}, "conductivity_over_the_bulk's_if_all_states_had_one_lifetime": 0.637}}, "density_of_states_at_the_chemical_potential_per_eV_and_atom_of_the_conductor": 1.58, "the_bulk's_density_of_states": 1.24}}, "agreement_on_the_conductance_per_area": {"[10-1]": {"range_across_methods_as_percent_of_their_mean": 4, "it_is": "below the bulk's in every method"}, "[1-21]": {"range_across_methods_as_percent_of_their_mean": 4, "it_is": "below the bulk's in every method"}}, "inside_the_film": {"about": "In r²SCAN. The shares of the conductance along [10-1] weigh each state by its projections on the atoms' spheres, which favour d orbitals.", "layers": 4, "spacings_of_the_top_layers_in_the_bulk_and_here_A": [[2.197, 2.163], [2.197, 2.159], [2.197, 2.163]], "percent_of_the_conductance_by_layer_from_the_top": [["Rh", 26.4], ["Rh", 23.6], ["Rh", 23.6], ["Rh", 26.4]]}, "structure_in_r²SCAN": {"repeat_A": [[2.6902, 0.0, 0.0], [1.3451, 2.3298, 0.0]], "currents'_directions": {"[10-1]": [1.0, 0.0, 0.0], "[1-21]": [0.0, -1.0, 0.0]}, "atoms_A": [["Rh", 0.0, 0.0, 7.558], ["Rh", 2.69, 1.553, 9.72], ["Rh", 1.345, 0.777, 11.88], ["Rh", 0.0, 0.0, 14.042]], "their_moments_muB": [0.23, 0.12, 0.12, 0.23]}, "notes_on_the_results": {"doubts": ["The largest moment in r²SCAN was 0.23 μB in the relaxation, and 0.00 μB in a final run from those moments, with a narrower smearing and denser k-points, so the moments are unsure."]}, "run_times": ["r²SCAN relaxation of a bulk crystal, in VASP, 2 runs (1 atoms): 15 to 30 s each on 16 vCPUs (AMD EPYC).", "r²SCAN bands of a bulk crystal, in VASP (1 atoms): 231 s on 16 vCPUs (Intel Xeon).", "PBEsol relaxation of a bulk crystal, in VASP, 2 runs (1 atoms): 5 to 12 s each on 16 vCPUs (AMD EPYC).", "PBEsol bands of a bulk crystal, in VASP (1 atoms): 99 s on 16 vCPUs (AMD EPYC).", "RPBE relaxation of a bulk crystal, in VASP, 2 runs (1 atoms): 14 to 16 s each on 16 vCPUs (AMD EPYC).", "RPBE bands of a bulk crystal, in VASP (1 atoms): 103 s on 16 vCPUs (AMD EPYC).", "PBEsol bands with spin–orbit coupling of a bulk crystal, in VASP (1 atoms): 323 s on 16 vCPUs (AMD EPYC).", "PBEsol relaxation of a film, in VASP, 2 runs (4 atoms): 48 to 112 s each on 16 vCPUs (AMD EPYC).", "r²SCAN relaxation of a film, in VASP, 2 runs (4 atoms): 114 to 206 s each on 16 vCPUs (AMD EPYC, Intel Xeon).", "r²SCAN single point of a film, in VASP, 3 runs (4 atoms): 132 to 529 s each on 16 vCPUs (AMD EPYC).", "r²SCAN bands of a film, in VASP (4 atoms): 1,922 s on 16 vCPUs (AMD EPYC).", "r²SCAN single point of a bulk crystal, in VASP (1 atoms): 71 s on 16 vCPUs (Intel Xeon).", "PBEsol bands of a film, in VASP (4 atoms): 715 s on 16 vCPUs (AMD EPYC).", "PBEsol single point of a film, in VASP (4 atoms): 77 s on 16 vCPUs (AMD EPYC).", "PBEsol single point of a bulk crystal, in VASP (1 atoms): 22 s on 16 vCPUs (AMD EPYC).", "RPBE bands of a film, in VASP (4 atoms): 855 s on 16 vCPUs (AMD EPYC).", "RPBE single point of a film, in VASP (4 atoms): 119 s on 16 vCPUs (AMD EPYC).", "RPBE single point of a bulk crystal, in VASP (1 atoms): 17 s on 16 vCPUs (AMD EPYC).", "PBEsol bands with spin–orbit coupling of a film, in VASP (4 atoms): 1,716 s on 16 vCPUs (AMD EPYC)."]}